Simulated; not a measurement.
{"formula": "Ca2Al2SiO7", "space_group": "P2_1", "property": "large polarons", "method": {"name": "r²SCAN, by Fröhlich's model and Feynman's solution of it, from the band masses, the Born charges and the vibrations at Γ", "program": "dft", "known_error": "In our tests on six simple semiconductors and halides, the electrons' coupling lay within 20% of the value that follows from measurements in five (listed by Devreese, arXiv:cond-mat/0004497) and was half of it in CuCl (whose measured phonon we took from memory), and holes, edges of d or f bands and compounds of Pb, Bi or Po weren't tested."}, "notes": ["Masses are in electron masses, at the polar phonons' energy from each band edge, and α is the Fröhlich coupling. The model leaves out short-range forces, which can trap a carrier whatever its α.", "Here k is in the reciprocal vectors of the cell that is given.", "The remaining notes are on the crystal's structure and ground state.", "The gap in r²SCAN is typically 20 to 30% too narrow, by our tests."], "caution": "Some of these results are doubtful; see the notes after them.", "values": {"electron_frohlich_coupling": 2.65, "electron_polaron_binding_meV": 167, "electron_polaron_mass_m_e": 0.81, "hole_frohlich_coupling": 8.16, "hole_polaron_binding_meV": null, "hole_polaron_mass_m_e": null, "mean_longitudinal_polar_phonon_meV": 61}, "structure": {"cell": {"a": 5.044, "b": 7.674, "c": 7.698, "beta": 90.76}, "sites": [["Ca", "2a", 0.0042, 0, 0.3974], ["Ca", "2a", 0.0213, 0.32, 0.0721], ["Al", "2a", 0.4626, 0.5251, 0.8938], ["Al", "2a", 0.4982, 0.6662, 0.256], ["Si", "2a", 0.4472, 0.8114, 0.6068], ["O", "2a", 0.1978, 0.0247, 0.1119], ["O", "2a", 0.236, 0.3097, 0.3968], ["O", "2a", 0.2996, 0.7491, 0.425], ["O", "2a", 0.3023, 0.3338, 0.8216], ["O", "2a", 0.3077, 0.5741, 0.0902], ["O", "2a", 0.3105, 0.0008, 0.6441], ["O", "2a", 0.3204, 0.6832, 0.7535]], "relaxed_in": "r²SCAN", "starting_structure": "a calculated one from the Alexandria database"}, "ground_state": {"method": "r²SCAN", "program": "dft", "energy_above_hull_meV_per_atom": 0, "magnetic_order": "none"}, "notes_on_the_results": {"notes": ["ε∞ is 2.83 and ε₀ is 9.37, and 1/ε∞ − 1/ε₀, as a mean over directions, is 0.246. The longitudinal polar modes that screen most lie between 24 and 128 meV. One mean stands for them only roughly.", "Electrons, at Γ: the conductivity mass is 0.48, and α uses ⟨√m⟩² = 0.48. Summed over the polar modes, α is 2.65, and with a mean phonon of 61 meV the length √(ħ/2mω) is 11.5 Å. The polaron is bound by 167 meV, and its mass is 0.81.", "Holes, at the zone-boundary point k = (0.5, 0, 0): the conductivity mass is 3.7, and α uses ⟨√m⟩² = 4.4. Summed over the polar modes, α is 8.16, and with a mean phonon of 61 meV the length √(ħ/2mω) is 3.8 Å. The polaron is bound by 604 meV, and its mass is 290. With the band's anisotropy, the coupling is taken to add to the polaron's mass as α = 9.33 would in a round band. By direction and band, the masses run from about 2.0 to 11 or more, so one mass stands for them only roughly. The polaron's binding and mass count as no value, since so strongly coupled a carrier may well trap itself and hop, which a large polaron's model doesn't describe.", "The remaining notes are on the crystal's structure and ground state.", "Learned potentials relaxed some other structures of this formula and put them higher, and DFT didn't calculate them, so one may still be lower."]}, "run_times": {"this_property": ["r²SCAN DFPT Γ-point phonons, permittivity and Born charges with their ground state (24 atoms, 45 k-points, further k-points of its own for the field's response): 65 s on 16 vCPUs (AMD EPYC).", "r²SCAN single point with band energies, 2 runs (24 atoms, 45 k-points, bands at 105 k-points): 25 to 58 s each on 16 vCPUs.", "Together these used 39 vCPU-minutes."]}}